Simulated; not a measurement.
{"formula": "Ru2VGe", "space_group": "Fm-3m", "property": "relaxed structure and ground state", "method": {"name": "HSEsol", "program": "dft", "in_general": "The crystal is relaxed with density functional theory in a plane-wave PAW code, using HSEsol, a hybrid of PBEsol with a quarter of exact exchange at short range, with spin. DFT starts from a learned potential's guess (PET-MAD or PET-OMat) where that lies near the starting structure, and from the starting structure too where the guess goes far. A few collinear magnetic orders are tried wherever a moment survives, and the relaxation keeps the starting symmetry unless such an order lowers it. All this is at 0 K, for perfectly ordered crystals, without zero-point energy, spin–orbit coupling, a Hubbard U or long-range dispersion forces. Here r²SCAN relaxes each crystal first and searches its magnetic orders. HSEsol then relaxes it again on a coarser k-mesh, and its energy is corrected to the usual mesh by the change that r²SCAN shows between the two. In HSE06, where we tested it, that leaves an error of about 2 meV per atom in an insulator, and up to 20 in a metal. Where both functionals give a crystal no moments and a gap of over 0.15 eV, and r²SCAN shows that the coarser mesh displaces its structure, that is corrected in the same way.", "caveats": ["In a magnetic alloy or element, HSEsol has several states of the d orbitals, and one of lower symmetry may lie below this one. In our tests in HSE06 one did in four of eight such metals, by 0.04 to 0.21 eV per atom. Opposed spins can themselves lower the symmetry and reach such a state, so the difference between the two orders may be off by as much.", "HSEsol keeps HSE06's screening length, which HSE06's authors chose partly by its agreement with 13 solids' measured band gaps."]}, "notes": ["In a magnetic alloy or element, HSEsol has several states of the d orbitals, and one of lower symmetry may lie below this one. In our tests in HSE06 one did in four of eight such metals, by 0.04 to 0.21 eV per atom. Opposed spins can themselves lower the symmetry and reach such a state, so the difference between the two orders may be off by as much.", "HSEsol began from r²SCAN's result, and ran on a coarser k-mesh. Its energy is corrected to the usual mesh by the change that r²SCAN shows between the two, which in a metal leaves it uncertain by 5 to 20 meV per atom."], "values": {"volume_Å3_per_atom": 13.0, "density_g_per_cm3": 10.4, "formation_energy_eV_per_atom": -0.694, "band_gap_eV": 0.0, "magnetic_order": "antiferromagnetic", "net_spin_moment_μB_per_formula_unit": 0.0, "largest_atomic_spin_moment_μB": 1.08}, "structure": {"cell": {"a": 5.925}, "sites": [["Ru", "8c", 0.25, 0.25, 0.25], ["V", "4a", 0, 0, 0], ["Ge", "4b", 0.5, 0.5, 0.5]], "relaxed_in": "HSEsol", "starting_structure": "a calculated one from the Materials Project", "before_relaxation": {"space_group": "Fm-3m", "cell": {"a": 5.99}, "sites": [["Ru", "8c", 0.25, 0.25, 0.25], ["V", "4a", 0, 0, 0], ["Ge", "4b", 0.5, 0.5, 0.5]]}}, "notes_on_the_results": {"notes": ["Relaxed Ru₂VGe: space group Fm-3m, 4 atoms in the primitive cell, 13.00 Å³ per atom, 10.40 g/cm³", "Neighbours: Ru has 4 Ge at 2.57 Å, 4 V at 2.57 Å and 6 Ru at 2.96 Å. V has 8 Ru at 2.57 Å and 6 Ge at 2.96 Å. Ge has 8 Ru at 2.57 Å and 6 V at 2.96 Å.", "Formation energy: −0.694 eV per atom, from hcp Ru (space group P6_3/mmc), bcc V (space group Im-3m, ferromagnetic in the lowest state that our search found in HSEsol, unlike the real metal) and Ge (space group Fd-3m).", "Magnetism: antiferromagnetic, with no net moment. Spins are opposed in 2/3 of the V–V pairs at 4.19 Å and in none at 5.92 Å. The spins form alternating (100) layers, 3.0 Å apart. The moments within atomic spheres, whose radii are about 0.4 of each atom's shortest bond and so grow with it, are V ±1.08 μB. r²SCAN searched the magnetic orders from six collinear starts, and its best with opposed spins was then relaxed in HSEsol, as were parallel spins. In HSEsol it lies 355 meV per V below them, give or take 80 on these k-meshes. In r²SCAN itself, the best order with opposed spins lies 3.9 meV per V above parallel spins.", "r²SCAN had relaxed the crystal to 13.38 Å³ per atom.", "Band gap (HSEsol): none, so it is a metal."]}, "run_times": {"this_calculation": ["The learned potential PET-OMat, first guess at the structure, which DFT may not use (4 atoms): 8 s on 4 vCPUs (Intel Xeon).", "r²SCAN single point, 12 runs: from 4 s (4 atoms, 6×6×6 k-mesh, spin-polarised) to 21 s (16 atoms, 216 k-points, spin-polarised, light settings) on 4 vCPUs (AMD EPYC), summing to 2.0 min.", "r²SCAN single point (8 atoms, 2,048 k-points, spin-polarised): 13 s on 16 vCPUs (AMD EPYC).", "r²SCAN relaxation (4 atoms, 9×9×9 k-mesh, spin-polarised, 5 steps): 6 s on 4 vCPUs (AMD EPYC).", "r²SCAN relaxation, 2 runs (spin-polarised): 7 s (4 atoms, 16×16×16 k-mesh, 3 steps) and 18 s (8 atoms, 2,048 k-points, 4 steps) on 16 vCPUs (AMD EPYC).", "HSEsol single point, 4 runs (spin-polarised): from 38 s (4 atoms, 432 k-points) to 4.0 min (8 atoms, 216 k-points) on 16 vCPUs (Intel Xeon), summing to 9.8 min.", "HSEsol relaxation, 2 runs (spin-polarised): 3.1 min (4 atoms, 432 k-points, 5 steps) and 14 min (8 atoms, 216 k-points, 6 steps) on 16 vCPUs.", "Together these used 7.4 vCPU-hours."]}}